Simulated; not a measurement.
{"formula": "Ba3YFe2O9", "space_group": "P3m1", "property": "band gap", "method": {"name": "HSE06, without phonons or spin–orbit coupling", "program": "dft", "known_error": "In our tests on 44 magnetic insulators of 3d metals, HSE06 missed the measured gap, mostly an edge of absorption, by 0.7 eV on average, and was usually too wide."}, "notes": ["The least direct gap is taken within one spin.", "HSE06's band edges were sought on its k-mesh, at points where the ground state's bands lie at or near their edges, and where its own levels pointed to a narrower gap. So a place that symmetry doesn't fix is usually taken from those bands, and is only rough.", "HSE06 can hold up moments and open a false gap in a compound that is really a metal, as many with one d electron or a mixed valence are.", "Coordinates of k are in the reciprocal axes of the conventional cell.", "The remaining notes are on the crystal's structure and ground state.", "r²SCAN+U can choose the wrong magnetic order, or give one to a crystal that really has none."], "caution": "The crystal's structure or ground state is in some doubt; see the notes after the results.", "structure": {"cell": {"a": 5.823, "c": 14.363}, "sites": [["Ba", "1a", 0, 0, 0], ["Ba", "1a", 0, 0, 0.4993], ["Ba", "1b", "1/3", "2/3", 0.1521], ["Ba", "1b", "1/3", "2/3", 0.8541], ["Ba", "1c", "2/3", "1/3", 0.3392], ["Ba", "1c", "2/3", "1/3", 0.6631], ["Y", "1a", 0, 0, 0.2484], ["Y", "1a", 0, 0, 0.7503], ["Fe", "1b", "1/3", "2/3", 0.4088], ["Fe", "1b", "1/3", "2/3", 0.5896], ["Fe", "1c", "2/3", "1/3", 0.0915], ["Fe", "1c", "2/3", "1/3", 0.9061], ["O", "3d", 0.1799, 0.8201, 0.3427], ["O", "3d", 0.1803, 0.8197, 0.6552], ["O", "3d", 0.4757, 0.5243, 0.4979], ["O", "3d", 0.52, 0.48, 0.0117], ["O", "3d", 0.8195, 0.1805, 0.1662], ["O", "3d", 0.8279, 0.1721, 0.8368]], "relaxed_in": "r²SCAN+U (U = 2.5 eV on Fe)", "starting_structure": "a guess, made by putting other elements into another crystal's structure, and relaxing or resizing it with learned potentials"}, "values": {"band_gap_eV": 1.33, "gap_type": "indirect", "valence_top_at": "near k = (0.17, 0.17, 0)", "conduction_bottom_at": "L", "least_direct_gap_eV": 1.38, "least_direct_gap_at": "L", "sizes_of_the_largest_moments_within_atomic_spheres_μB": {"Fe": 3.89, "O": 0.13}}, "ground_state": {"method": "r²SCAN+U", "program": "dft", "energy_above_hull_meV_per_atom": 8, "band_gap_eV": 0.5, "magnetic_order": "ferrimagnetic", "kind_of_order_is_decided_in_this_method": false}, "notes_on_the_results": {"notes": ["Both edges belong to the majority spin.", "The remaining notes are on the crystal's structure and ground state.", "The crystal's relaxation began in space group P6_3/mmc with 30 atoms in the primitive cell, and didn't keep that symmetry.", "Another structure of this formula, one built by analogy with a form of Ba₃YRu₂O₉, in space group Cmc2_1, lies 6 meV per atom below the crystal.", "The magnetic order is undecided, since the states that were compared may fill their orbitals differently.", "Against the structure on which the magnetic orders were first compared, the lowest one's relaxation shifts atoms by up to 0.15 Å."]}, "run_times": {"this_property": ["HSE06 single point with band energies (30 atoms, 36 k-points, bands at 4 k-points, spin-polarised): 2.1 min on 32 vCPUs (AMD EPYC)."]}}